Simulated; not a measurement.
{"formula": "CaAg6Sn2", "space_group": "P4/mmm", "property": "Bader charges", "method": {"name": "r²SCAN, with Bader's analysis of the density", "program": "our DFT code", "known_error": "In our tests on over 100 crystals, our DFT code's and VASP's mean charges of an element differed by 0.01 e in the median, and by about 0.3 e at most, in perchlorates, where our DFT code's match a calculation with all the electrons."}, "notes": ["Sites are numbered by element in the order of the structure's list, and are given only where an element's atoms differ by 0.05 e or more.", "A Bader charge is not an oxidation state: in a salt it's usually smaller, and in an alloy it also counts how the atoms share the space.", "Our own script averages the atoms' charges, and gives any maximum of the density on a bond between two like atoms of a non-metal or metalloid to those atoms.", "Electrons between the atoms, as in an electride, count as an atom's unless the density has a maximum there.", "The values leave out spin–orbit coupling.", "The remaining notes are on the crystal's structure and ground state.", "r²SCAN puts grey tin, the reference for Sn, about 0.1 eV per atom too far below white tin, the metal (against the real difference in Mehl et al., arXiv:2010.07168). So a metal's formation energy can be about 0.1 eV too high for each Sn atom, as our fit to measured intermetallics also finds, with a wide scatter. That changes its energy above the hull only where elemental Sn is a competing phase."], "structure": {"cell": {"a": 4.57, "c": 9.257}, "sites": [["Ca", "1a", 0, 0, 0], ["Ag", "1b", 0, 0, 0.5], ["Ag", "1d", 0.5, 0.5, 0.5], ["Ag", "4i", 0, 0.5, 0.3163], ["Sn", "2h", 0.5, 0.5, 0.1498]], "relaxed_in": "r²SCAN", "starting_structure": "a calculated one from the Alexandria database"}, "values": {"mean_charges_e": {"Ca": 1.45, "Ag": -0.13, "Sn": -0.33}, "charges_of_unlike_sites_e": {"Ag1": -0.03, "Ag2": -0.02, "Ag3": -0.18}, "mean_basin_volumes_Å3": {"Ca": 16.3, "Ag": 19.8, "Sn": 29.2}}, "ground_state": {"method": "r²SCAN", "program": "our DFT code", "energy_above_hull_meV_per_atom": 58, "magnetic_order": "none"}, "run_times": {"this_property": ["Our DFT code, r²SCAN single point with Bader charges (9 atoms, 486 k-points): 22 s on 4 vCPUs (AMD EPYC)."]}}